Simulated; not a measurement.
{"formula": "MgIn2Te4", "space_group": "R-3m", "property": "lattice thermal conductivity", "of": {"temperature_K": 300}, "method": {"name": "the phonons' Boltzmann equation with three-phonon, four-phonon and isotope scattering, and wave-like tunnelling between branches, on forces from r²SCAN+rVV10", "program": "The DFT code, phono3py 4.13 and FourPhonon 1.3, with our own scripts for the force constants", "known_error": "In our test of r²SCAN+rVV10 near 300 K on 14 crystals of layers or chains, and none of molecules, it was typically a factor of 1.4 from the measured value, and mostly too high."}, "notes": ["The crystal is taken as perfectly ordered, and any mixing of its elements on one kind of site, as in a solid solution, would usually lower the conductivity, and greatly if their masses differ widely.", "The conductivity is a mean over directions, for the perfect lattice as it is at 0 K, whether or not that survives to this temperature.", "The force constants were fitted to the forces in 114 randomly displaced supercells, with Born charges found by perturbation theory with r²SCAN.", "Across weak bonds the value is the least sure: in three layered crystals, other random supercells moved it by 11 to 24%, and the ratio of the best direction to the worst by up to 37%.", "The strongest bonds set the cubic forces' share, which says little of a loosely held atom.", "The carriers' medians are weighted by the heat that each mode carries, and that of the free path needn't be the product of the other two. These medians follow whichever modes still carry the heat, so more scattering can raise them.", "The carriers' speed along a direction is only its part that way, and the figures that name no direction are of the mean.", "Branches are counted from the lowest at each wavevector.", "The phonons' mesh has 1,521 wavevectors, and a listed mode's share of the heat is that of all its equivalent wavevectors together. The modes nearest Γ also stand for the longer waves that the mesh misses, so their shares, and those of the lowest frequencies, depend on the mesh. The four-phonon rates are sampled at random, so the lifetime and share of a mode that is scattered mostly that way can be far off.", "Tunnelling between branches is in the conductivity, and is left out of the shares of the heat and of the medians.", "An element's sites are numbered in the order in which the structure lists them.", "Wavevectors q are in the reciprocal axes of the conventional cell.", "The values leave out spin–orbit coupling.", "The remaining notes are on the crystal's structure and ground state.", "Without spin–orbit coupling, a narrow gap in r²SCAN+rVV10 of a compound of Sb, Te, Hg or Tl can be too wide as well as too narrow.", "With spin–orbit coupling a gap in r²SCAN+rVV10 is usually too narrow, so it needn't be nearer the real one than the gap without."], "caution": "The crystal's structure or ground state is in some doubt; see the notes after the results.", "structure": {"cell": {"a": 4.381, "c": 43.156}, "sites": [["Mg", "3a", 0, 0, 0], ["In", "6c", 0, 0, 0.2365], ["Te", "6c", 0, 0, 0.1275], ["Te", "6c", 0, 0, 0.2993]], "relaxed_in": "r²SCAN+rVV10", "starting_structure": "a guess, made by putting other elements into a known structure and scaling its cell"}, "values": {"conductivity_W_per_m_K": 3.5, "conductivity_by_axis_W_per_m_K": {"a": 4.7, "b": 4.7, "c": 1.0}, "isotopically_pure_conductivity_W_per_m_K": 3.5, "conductivity_in_100_nm_grains_W_per_m_K": 2.3, "conductivity_by_axis_within_one_100_nm_grain_W_per_m_K": {"a": 3.2, "b": 3.2, "c": 0.52}, "frequency_below_which_heat_is_carried_in_100_nm_grains_cm-1": {"50%": 40, "90%": 65}, "percent_of_heat_by_the_lowest_three_branches_in_100_nm_grains": 48, "lattice_thermal_diffusivity_mm2_per_s": 3.0, "isochoric_heat_capacity_MJ_per_m3_K": 1.17, "heat_carriers": {"median_free_path_nm": 40, "median_speed_km_per_s": 1.5, "median_lifetime_ps": 23, "percent_of_heat_capacity_that_carries_half_the_heat": 2.8}, "heat_carriers_along_the_best_direction": {"median_speed_km_per_s": 1.2, "median_lifetime_ps": 22, "percent_of_heat_capacity_that_carries_half_the_heat": 2.0}, "heat_carriers_along_the_worst_direction": {"median_speed_km_per_s": 1.1, "median_lifetime_ps": 72, "percent_of_heat_capacity_that_carries_half_the_heat": 0.13}, "frequency_below_which_heat_is_carried_cm-1": {"50%": 34, "90%": 60}, "percent_of_heat_by_frequency_cm-1": {"0 to 10": 5, "10 to 20": 12, "20 to 30": 23, "30 to 40": 21, "40 to 50": 19, "50 to 60": 9, "60 to 70": 5, "70 to 80": 2, "over 80": 4}, "percent_of_heat_by_branch": {"1": 18, "2": 20, "3": 17, "4": 11, "5": 9, "6": 10, "7 to 21": 15}, "modes_that_carry_the_most_heat": [{"branch": 3, "at": "q = (1/13, 0, 0)", "equivalent_wavevectors": 6, "frequency_cm-1": 22, "speed_km_per_s": 3.1, "lifetime_ps": 55, "percent_of_heat": 2.4}, {"branch": 3, "at": "q = (1/13, 0, 1/3)", "equivalent_wavevectors": 6, "frequency_cm-1": 22, "speed_km_per_s": 3.0, "lifetime_ps": 59, "percent_of_heat": 2.1}, {"branch": 3, "at": "q = (0, 1/13, 1/3)", "equivalent_wavevectors": 6, "frequency_cm-1": 23, "speed_km_per_s": 3.0, "lifetime_ps": 48, "percent_of_heat": 1.7}, {"branch": 2, "at": "q = (1/13, 0, 0)", "equivalent_wavevectors": 6, "frequency_cm-1": 11, "speed_km_per_s": 1.6, "lifetime_ps": 120, "percent_of_heat": 1.4}, {"branch": 4, "at": "q = (1/13, 0, 2/3)", "equivalent_wavevectors": 6, "frequency_cm-1": 23, "speed_km_per_s": 2.8, "lifetime_ps": 56, "percent_of_heat": 1.3}, {"branch": 1, "at": "q = (1/13, 0, 0)", "equivalent_wavevectors": 6, "frequency_cm-1": 8, "speed_km_per_s": 1.4, "lifetime_ps": 120, "percent_of_heat": 1.3}, {"branch": 1, "at": "q = (0, 1/13, 1/3)", "equivalent_wavevectors": 6, "frequency_cm-1": 10, "speed_km_per_s": 1.6, "lifetime_ps": 110, "percent_of_heat": 1.1}, {"branch": 2, "at": "q = (1/13, 1/13, 1/3)", "equivalent_wavevectors": 12, "frequency_cm-1": 22, "speed_km_per_s": 1.8, "lifetime_ps": 61, "percent_of_heat": 1.1}], "heat_capacity_weighted_anharmonic_linewidth_percent_of_frequency": 3.8, "cubic_forces_at_classical_thermal_displacements_percent_of_harmonic": 21, "four_phonon_percent_of_heat_carrying_phonons_scattering": 16, "tunnelling_percent_of_conductivity": 2}, "ground_state": {"method": "r²SCAN+rVV10", "program": "dft", "energy_above_hull_meV_per_atom": 11, "magnetic_order": "none"}, "notes_on_the_results": {"notes": ["The conductivity would be 26% higher without four-phonon scattering, and 9% lower in the relaxation-time approximation.", "Our own correction for the longest sound waves, which phono3py's mesh samples poorly, gives 6% of the conductivity.", "The grains' walls are taken to scatter every phonon. The conductivity in grains includes 0.06 W/(m K) of tunnelling, which was calculated again with the walls' scattering added to the modes' widths. The values by axis within one grain include tunnelling.", "By the fitted force constants, the lowest optical mode at Γ is 23 cm⁻¹, moving the atoms mostly perpendicular to c, with 74% of its kinetic energy on Te (56% on Te2 and 18% on Te1) and 19% on In; and the lowest mode of the waves that double the cell, at q = (0, 0, 3/2), is 13 cm⁻¹, moving the atoms mostly perpendicular to c, with 75% of its kinetic energy on Te (55% on Te2 and 21% on Te1) and 19% on In. Under 40 cm⁻¹ the fit can be off by tens of cm⁻¹, and can hide a weak instability. A mode can be low because its atoms are heavy, so these shares needn't show which atom is held most loosely.", "A separate calculation of its harmonic spectrum, by frozen waves, found no imaginary mode at its own wavevectors.", "The remaining notes are on the crystal's structure and ground state.", "The crystal lies 11 meV per atom above another structure of this formula, one from the Materials Project in space group I-4."]}, "run_times": {"this_property": ["Drawing of randomly displaced supercells: 1 s on 4 vCPUs (AMD EPYC).", "r²SCAN+rVV10 single point, 102 runs: from 6 s (21 atoms, 16 k-points) to 41 s (35 atoms, 12 k-points) on 16 vCPUs, summing to 27 min.", "r²SCAN+rVV10 single point, 16 runs (35 atoms, 4 k-points): 30 to 37 s each on 4 vCPUs (Intel Xeon), summing to 9.1 min.", "r²SCAN DFPT permittivity and Born charges with their ground state (7 atoms, 196 k-points, further k-points of its own for the field's response): 54 s on 16 vCPUs (Intel Xeon).", "phono3py and FourPhonon, phonon Boltzmann transport with three-phonon scattering and randomly sampled four-phonon processes, after a fit of force constants to given forces (7 atoms, 1,521 three-phonon q-points): 3.6 min on 16 vCPUs (AMD EPYC).", "Together these used 9.0 vCPU-hours."]}}